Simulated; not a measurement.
{"formula": "EuYRh2B2N2", "space_group": "P4mm", "property": "plasma frequency and Fermi velocity", "method": {"name": "r²SCAN", "program": "The DFT code and BoltzTraP2 26.3.1", "known_error": "In our tests on 28 metals, its plasma frequencies missed the measured ones by 13% in the median and were mostly too high, most of all in the magnets Fe and FeSn, at 1.7 and 2.6 times the measured."}, "notes": ["BoltzTraP2 interpolated the bands from 192 irreducible k-points. The sums over the Fermi surface are at 300 K, without spin–orbit coupling. The plasma frequency is Drude's, unscreened. All electrons are taken to have one mean free path λ, which isn't calculated. Correlations that make electrons heavier are left out.", "These are the figures of the magnetic order that is given, and can change much with that order.", "The remaining notes are on the crystal's structure and ground state.", "r²SCAN puts Eu's filled 4f levels too high, which narrows the gap of a compound of divalent Eu or closes it, and its volume can be 5% too small. It also binds trivalent Eu too weakly, by about 0.6 eV for each Eu atom beyond its usual error, in our test against measurement.", "r²SCAN can choose the wrong magnetic order in a metal."], "caution": "The crystal's structure or ground state is in some doubt; see the notes after the results.", "structure": {"cell": {"a": 3.747, "c": 7.438}, "sites": [["Eu", "1a", 0, 0, 0], ["Y", "1b", 0.5, 0.5, 0.3311], ["Rh", "2c", 0.5, 0, 0.6651], ["B", "1a", 0, 0, 0.5159], ["B", "1b", 0.5, 0.5, 0.8236], ["N", "1a", 0, 0, 0.3205], ["N", "1b", 0.5, 0.5, 0.0184]], "relaxed_in": "r²SCAN", "starting_structure": "a calculated one from the Open Quantum Materials Database"}, "values": {"plasma_frequency_eV": 3.42, "rms_fermi_velocity_1e5_m_per_s": 3.24, "resistivity_times_mean_free_path_1e-16_ohm_m2": 18.2, "lowest_plasma_frequency_eV": 2.25, "highest_plasma_frequency_eV": 3.87, "resistivity_times_mean_free_path_along_best_axis_1e-16_ohm_m2": 15.1, "resistivity_times_mean_free_path_along_worst_axis_1e-16_ohm_m2": 30.7, "spin_polarisation_of_current_percent": -40}, "ground_state": {"method": "r²SCAN", "program": "dft", "energy_above_hull_meV_per_atom": 5, "magnetic_order": "ferromagnetic", "kind_of_order_is_decided_in_this_method": false}, "notes_on_the_results": {"notes": ["The plasma frequency is 3.87 eV in the ab plane and 2.25 along c, with a root mean square of 3.42.", "The resistivity times λ is 15.1 × 10⁻¹⁶ Ω m² in the ab plane and 30.7 along c, with a harmonic mean of 18.2.", "The mean plasma frequency is 1.88 eV for the majority spin and 2.85 eV for the minority spin, which add in squares. In these sums the two spins have 0.46 and 0.10 states per eV and atom, with root-mean-square velocities of 1.96 and 6.49 × 10⁵ m/s. With one relaxation time, the current's spin polarisation is 40%, in favour of the minority spin.", "The remaining notes are on the crystal's structure and ground state.", "The magnetic order is undecided, since the lowest states are too close to rank with confidence."]}, "run_times": {"this_property": ["r²SCAN single point with band energies, 3 runs (8 atoms, 1,152 k-points, spin-polarised): from 17 s (bands at 90 k-points) to 51 s (bands at 320 k-points) on 16 vCPUs (Intel Xeon), summing to 1.8 min.", "BoltzTraP2, band interpolation and Boltzmann transport, 2 runs (8 atoms, 15 bands): 15 s (192 irreducible k-points) and 19 s (90 irreducible k-points) on 4 vCPUs (AMD EPYC).", "Together these used 31 vCPU-minutes."]}}